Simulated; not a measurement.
{"defect": "interstitial H", "place": "2.2 Å from the electrode's outer plane at interface 1", "stack": "amorphous ZrO₂ between Pt(111) electrodes", "series": ["Interstitial H, in a stack of amorphous ZrO₂ between Pt(111) electrodes, by its depth", "Interstitials at interface 1, in a stack of amorphous ZrO₂ between Pt(111) electrodes, by the element", "Interstitial H at the interface, for amorphous ZrO₂ between electrodes, by the electrode"], "model": "The clean cell has 210 atoms and an area of 101 Å², with sides of 10.0 and 10.0 Å. It repeats the electrode and the oxide with no vacuum, so it's a shorted capacitor with two interfaces, whose outer planes of metal are 19.4 Å apart. The electrode is 5 atomic planes of fcc Pt(111). It has r²SCAN's lattice. The oxide has its exact formula, with no further oxygen for the electrode. So thin a glass lies partly in layers along the electrodes. In r²SCAN this glass's bands lie about 0.5 eV higher in its middle than near its faces, which a charged defect feels, and which the given edges average out. The learned potential PET-MAD melted the oxide and cooled it over 19 ps to its bulk's density, with springs that kept the electrode whole and the layers from mixing. r²SCAN took the lowest of 2 such stacks, tried 14 local disturbances on it (none of the last round lowered it by over 0.06 eV), and relaxed its atoms and period. It is one model, and a real interface has many structures. A barrier comes from a straight line through the oxide's inner potentials, extended towards the metal, though in a glass they can bend. ", "method": "Plane-wave PAW DFT, with waves that fade out about a cutoff of 510 eV and end at 561, a shifted 2×2×1 k-mesh and 0.2 eV of Gaussian smearing, extrapolated to none. The meta-GGA r²SCAN relaxed all the atoms. The screened hybrid HSE06, the meta-GGA LAK and the GGA PBEsol are single points on its structures. Each functional's last run had a search for lower electronic states, and a free spin unless a note says otherwise. A hybrid gives the oxide the widest gap of these, and is the least suited to the metal. The learned potential PET-MAD tried it in 14 voids of this region, and relaxed 26 more starts around the best. r²SCAN relaxed 5 of the resulting forms. Before r²SCAN's lowest form was chosen, another learned potential relaxed 64 distortions of the best so far, and r²SCAN relaxed 3 of the new forms that it gave. The lattice is the clean stack's. Every formation energy includes r²SCAN's step to a 4×4×1 mesh, which is −0.02 eV. The oxide's band edges are its bulk's in the same functional, lined up by the potential at its inner atoms. A glass's lie in the tails of its bands. The cell is neutral, so any charge on the defect comes from the electrodes, whose Fermi level sets it. Every value is for this cell's 9.9 × 10¹³ defects per cm², with no correction to a lone defect. Inside the oxide that density favours smaller charges, lowers a positive defect's levels and raises a negative one's. No value has vibrations or temperature.", "known_errors": "Against 10 measured barriers for electrons, in stacks with stoichiometric interfaces, HSE06 was 1.34 eV off on average (42% of their size), mostly too low. That failed our check, as it did no better between like cases than predicting no change. Against 8 measured barriers for electrons, in stacks with oxidised interfaces, HSE06 was 0.80 eV off on average (25% of their size), mostly too low. That failed our check, as it did no better between like cases than predicting no change. A defect's shift of the barrier had the measured sign in 9 of 9 cases in HSE06, as a median over sites, though 7 of those medians were under 0.1 eV. No formation energy or size of a shift was checked. Where this model's barriers differ from a real gate's, a defect inside the oxide can take another charge there, and its energy differs by about its charge times that. In r²SCAN, doubling the cell's area (at one k-point) lowered the formation energies of charged defects inside the oxide by 0.07 to 0.21 eV in HfO₂ (four cases, averaging 3.5% of their mean size) and by 0.4 to 0.5 eV in SiO₂ (three, 23%). It moved two in amorphous Al₂O₃ by −0.1 and +0.7 eV, the second of which had rebuilt the small cell's glass, and two at an interface by up to 0.06 eV. A harder search, from other random starts, agreed within 0.02 eV in 22 of 23 sampled cases, and lowered one O vacancy in a glass by 1.4 eV (23%). Both used only PET-MAD. Further starts from another learned potential lowered 5 of 50 cases by over 0.1 eV, by a median of 0.4 eV (19%) and up to 4.8, and the method says whether this case had those. No search annealed, so a lower form can still be missed, above all in a glass.", "notes": ["In r²SCAN the bonding also changed over 5 Å from the defect (Zr87–O185), which is particular to this model, and the bands' shifts include that dipole.", "The barrier's shift is this form's, and not the defect's in general. In r²SCAN another form, in which no atom has left its site, is 0.10 eV higher, and at this cell's density shifts it by +0.03 eV instead of −0.23.", "The defect's forces on r²SCAN's structure reach 0.7 eV/Å in PBEsol, so a relaxation of its own would lower that energy.", "With a free spin HSE06 makes a false magnet of this electrode (0.48 μB on its average atom), so its values here have no spin.", "With a free spin LAK makes a false magnet of this electrode (0.45 μB on its average atom), so its values here have no spin."], "conventions": "A formation energy exchanges atoms with H₂ molecules. Edges and peaks count from the Fermi level, and the near atoms' places from the defect, with z rising through the oxide from interface 1 to 2. The barrier runs from the Fermi level to the oxide's conduction edge. The bands' shift fades towards a far electrode because the two are shorted. The barrier's shift follows that of the bands back to the nearer interface, and a positive one raises the electrode's effective work function. A peak is one in the density of Kohn–Sham states on the oxide's atoms near the defect, between −5 and +2.8 eV, and isn't a charge transition level. An orbital of both spins that lay wholly on those atoms would count as two states.", "formation_energy_eV": {"HSE06": -0.64, "LAK": -0.42, "r²SCAN": -0.52, "PBEsol": -0.67}, "electron_barrier_of_the_clean_interface_eV": {"HSE06": 2.93, "LAK": 2.4, "r²SCAN": 2.41, "PBEsol": 2.12}, "shift_of_that_barrier_eV": {"HSE06": -0.26, "LAK": -0.24, "r²SCAN": -0.23, "PBEsol": -0.2}, "agreement_of_the_functionals": {"formation_energy": "the same sign in all, with a spread of 0.25 eV, or 44% of its mean size", "shift_of_the_barrier": "the same sign in all, with a spread of 0.06 eV, or 26% of its mean size"}, "relaxed_structure": {"r²SCAN": {"bonds_angstrom": {"H211": {"O103": 0.98}}, "new_bonds_between_host_atoms_angstrom": {"Pt73–Zr186": 3.21, "Zr87–O185": 2.71, "Zr186–O198": 2.06}, "broken_bonds_angstrom": {"O80–Zr186": 3.03, "O103–Zr186": 3.61}, "largest_move_of_a_host_atom_angstrom": {"within 5 Å": 1.23, "beyond": 0.48}, "near_atoms_angstrom": {"H211": [0.0, 0.0, 0.0], "O103": [-0.6, 0.13, 0.76], "O129": [2.02, -0.27, 0.95], "Pt71": [-0.24, -0.06, -2.28], "Zr189": [0.62, -0.03, 2.5], "Zr76": [-2.6, 0.55, 0.32], "O163": [0.51, -2.16, 1.72], "O107": [0.95, 2.04, 1.85], "O80": [-1.91, 2.45, -0.1], "Pt75": [2.39, 0.59, -2.2], "Pt74": [1.61, -2.03, -2.08], "O202": [-2.86, -1.32, 1.21], "Zr146": [2.4, -2.29, 0.83], "Pt72": [0.51, 2.64, -2.22], "Zr186": [0.95, 3.37, 0.29], "Pt70": [-1.05, -2.69, -2.25], "Pt68": [-2.11, 2.07, -2.19]}}}, "other_minima_without_the_electronic_search": {"r²SCAN": [{"eV_higher": 0.05, "bonded_to": "one O"}, {"eV_higher": 0.1, "bonded_to": "two Pt"}, {"eV_higher": 0.14, "bonded_to": "three Pt"}, {"eV_higher": 0.18, "bonded_to": "three Pt"}]}, "electrons": {"HSE06": {"oxide_edges_nearest_the_defect_in_the_clean_stack_eV": {"valence": -2.13, "conduction": 2.93}, "those_edges_as_the_layer_of_defects_shifts_them_eV": {"valence": -2.31, "conduction": 2.76}, "peaks_that_it_adds_in_that_gap": "none found", "bader_electrons_gained_by_the_electrode": 0.42, "bader_charges": {"H211": 0.59, "O103": -1.31}, "their_changes_from_the_clean_stack": {"O103": 0.01}, "shift_of_the_oxide's_bands_eV_by_distance_from_that_interface": {"4 Å": -0.17, "7 Å": -0.2, "10 Å": -0.15, "13 Å": -0.1, "16 Å": -0.05}}, "LAK": {"oxide_edges_nearest_the_defect_in_the_clean_stack_eV": {"valence": -1.7, "conduction": 2.4}, "those_edges_as_the_layer_of_defects_shifts_them_eV": {"valence": -1.83, "conduction": 2.26}, "peaks_that_it_adds_in_that_gap": "none found", "bader_electrons_gained_by_the_electrode": 0.41, "bader_charges": {"H211": 0.57, "O103": -1.3}, "their_changes_from_the_clean_stack": {"O103": 0.01}, "shift_of_the_oxide's_bands_eV_by_distance_from_that_interface": {"4 Å": -0.14, "7 Å": -0.18, "10 Å": -0.13, "13 Å": -0.09, "16 Å": -0.05}}, "r²SCAN": {"oxide_edges_nearest_the_defect_in_the_clean_stack_eV": {"valence": -1.58, "conduction": 2.41}, "those_edges_as_the_layer_of_defects_shifts_them_eV": {"valence": -1.72, "conduction": 2.27}, "peaks_that_it_adds_in_that_gap": "none found", "bader_electrons_gained_by_the_electrode": 0.4, "bader_charges": {"H211": 0.58, "O103": -1.29}, "their_changes_from_the_clean_stack": {"O103": 0.0}, "spin_on_the_near_atoms_muB": 0.0, "shift_of_the_oxide's_bands_eV_by_distance_from_that_interface": {"4 Å": -0.14, "7 Å": -0.17, "10 Å": -0.13, "13 Å": -0.09, "16 Å": -0.05}}, "PBEsol": {"oxide_edges_nearest_the_defect_in_the_clean_stack_eV": {"valence": -1.36, "conduction": 2.12}, "those_edges_as_the_layer_of_defects_shifts_them_eV": {"valence": -1.49, "conduction": 1.99}, "peaks_that_it_adds_in_that_gap": "none found", "bader_electrons_gained_by_the_electrode": 0.37, "bader_charges": {"H211": 0.58, "O103": -1.26}, "their_changes_from_the_clean_stack": {"O103": -0.02}, "spin_on_the_near_atoms_muB": 0.0, "shift_of_the_oxide's_bands_eV_by_distance_from_that_interface": {"4 Å": -0.12, "7 Å": -0.15, "10 Å": -0.11, "13 Å": -0.08, "16 Å": -0.04}}}, "run_times": ["survey of an interstitial's places with the learned potential PET-MAD (211 atoms): 111 s on 16 vCPUs (Intel Xeon).", "search of the defect's forms with the learned potential PET-MAD (211 atoms): 296 s on 16 vCPUs (AMD EPYC).", "relaxation with r²SCAN, 10 runs (210 to 211 atoms): 99 to 479 s each on 16 vCPUs (AMD EPYC, Intel Xeon).", "single point with r²SCAN, 4 runs (210 to 211 atoms): 164 to 858 s each on 32 vCPUs (AMD EPYC).", "relaxations with a learned potential, and not DFT (211 atoms): 12 s on one shared H100.", "single point with HSE06, 2 runs (210 atoms): 63 to 302 s each on one H200.", "single point with HSE06 (211 atoms): 65 s on one H100.", "single point with LAK (210 atoms): 1,994 s on 32 vCPUs (AMD EPYC).", "single point with LAK, 2 runs (210 to 211 atoms): 333 to 619 s each on 16 vCPUs (AMD EPYC).", "single point with PBEsol, 2 runs (210 to 211 atoms): 248 to 451 s each on 32 vCPUs (AMD EPYC)."]}